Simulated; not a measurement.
{"formula": "NaSr3SbO6", "space_group": "R-3c", "property": "surface energy and band edges", "of": {"face": "(1 0 -1 1)", "terminations": ["Sr, with O at 0.18 Å beneath it as cut", "O, with NaSr at 0.20 Å beneath it as cut"]}, "method": {"name": "r²SCAN on a slab", "program": "dft"}, "notes": ["The cut breaks 21.4 Sr–O (2.52 to 2.89 Å), 4.3 Na–O (2.39 Å) and 2.1 Sb–O (2.01 Å) bonds per nm², for the two new faces together.", "The slab's two sides differ, so its energy and stress are their means, and any pair of numbers is in the order of the terminations.", "The slab is bare and stoichiometric. A learned potential (PET-OMat) chose its cut.", "The values leave out spin–orbit coupling.", "The remaining notes are on the crystal's structure and ground state.", "The gap in r²SCAN is typically 20 to 30% too narrow, by our tests."], "caution": "Some of these results are doubtful; see the notes after them.", "values": {"mean_surface_energy_J_per_m2": null, "ionisation_energy_eV": null, "electron_affinity_eV": null}, "structure": {"cell": {"a": 9.777, "c": 11.587}, "sites": [["Na", "6a", 0, 0, 0.25], ["Sr", "18e", 0.3511, 0, 0.25], ["Sb", "6b", 0, 0, 0], ["O", "36f", 0.0249, 0.179, 0.4002]], "relaxed_in": "r²SCAN", "starting_structure": "a calculated one from the Materials Project", "slab": {"atoms": 66, "thickness_A": 20.5, "surface_cell": {"a": 6.84, "b": 6.84, "gamma": 91.2}}}, "ground_state": {"method": "r²SCAN", "program": "dft", "energy_above_hull_meV_per_atom": 0, "magnetic_order": "none"}, "notes_on_the_results": {"notes": ["As cut, the slab has an electric field inside, from a polar cut or from charge that passes between its sides, and it wasn't relaxed. Another termination of this face needn't have one. Such a field tilts a slab's levels, and makes its energy depend on its thickness. So its figures are unreliable, and none is given as a value."], "on_the_method": {"known_error": "None applies, since it gives no value."}}, "run_times": {"this_property": ["The learned potential PET-OMat, first guess at the structure, which DFT may not use (22 atoms): 6 s on 4 vCPUs (Intel Xeon).", "The learned potential PET-OMat, screening and relaxations of candidate slabs, 3 runs (at most 128 atoms): from 78 s (1 face) to 6.0 min (12 faces) on 16 vCPUs (AMD EPYC), summing to 10 min.", "r²SCAN relaxation in a fixed cell, 6 runs (cell with vacuum): from 20 s (66 atoms, 6 k-points, 5 steps) to 81 s (132 atoms, 4 k-points, 5 steps) on 16 vCPUs (AMD EPYC), summing to 5.1 min.", "r²SCAN single point, 13 runs: from 15 s (66 atoms, 4 k-points, cell with vacuum) to 3.2 min (66 atoms, 64 k-points, cell with vacuum) on 16 vCPUs, summing to 11 min.", "r²SCAN single point, 3 runs (22 atoms): from 16 s (36 k-points) to 21 s (54 k-points) on 4 vCPUs (AMD EPYC), summing to 58 s.", "r²SCAN single point with band energies, 3 runs (9 k-points, cell with vacuum): from 98 s (110 atoms, bands at 17 k-points) to 3.5 min (132 atoms, bands at 12 k-points) on 16 vCPUs (AMD EPYC), summing to 7.2 min.", "r²SCAN single point with band energies (22 atoms, 3×3×3 k-mesh, bands at 1 k-point): 8 s on 4 vCPUs (AMD EPYC).", "HSE06 single point with band energies (22 atoms, 3×3×3 k-mesh, bands at 2 k-points): 27 s on 16 vCPUs (AMD EPYC).", "HSE06 single point, 3 runs (4 k-points, cell with vacuum): from 83 s (66 atoms) to 3.0 min (88 atoms) on 16 vCPUs (AMD EPYC), summing to 6.4 min.", "Together these used 11 vCPU-hours.", "These runs were for 4 cuts of its faces together."]}}